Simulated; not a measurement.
{"material": "amorphous SiO₂/largely crystalline HfO₂ with an oxide layer of 75% La and 25% Sm", "family": "dipole layers between amorphous silica and largely crystalline hafnia", "design": {"dopant": "La", "codopant": "Sm", "share": 25}, "added_cations_1e14_per_cm2": {"La": 5.44, "Sm": 1.81}, "method": "Learned potentials made this structure. NEP89 quenched the two films, and PET-MAD relaxed them, and then, with every mass set to 25 u, melted the middle of the stack at 5000 K, held it at 3200 K for 4.5 ps, cooled it to 1400 K in 9 ps and then to 100 K, and relaxed it. r²SCAN in our DFT code at 500 eV (PAW, Γ point, dipole correction) then relaxed it for up to 12 steps, towards 0.12 eV/Å. Atoms tagged 0 stayed where the potentials put them, and those tagged 2 moved as one body. The undoped stacks' and crystalline oxides' values were calculated beforehand in our DFT code, with the same PAW files. A threshold shift is the vacuum step of a blank, which is the same stack with a layer of HfO₂, less this stack's. The learned potential is poor for open 4f shells, so it melted Y in place of Sm, and only the DFT relaxation tells the two apart. There Sm is trivalent, with its 4f electrons held in the core, so their levels are left out of the gap.", "check_against_measurements": "This method missed its check: for six elements, differences between mean shifts were 0.32 V off, where 0.25 was allowed and predicting no change gives 0.44. That supports a large change's direction, and not its size. The other quantities are unchecked. No measured shift was compared for Sm.", "limits": "There is no silicon channel, gate metal or fixed charge, and the layer was put at the interface by hand. The potentials have no explicit long-range electrostatics. PET-MAD's energies favour large dipoles more than r²SCAN's do, so it probably exaggerates differences between layers. The slab's free faces can set its gap. The melt's height is fixed by an assumed volume for each oxide, which the added thickness mostly repeats.", "note": "This is one small glass. Its step scatters from glass to glass by 0.6 to 1.2 V, depending on the layer, so only the mean of many is a prediction. A state's shares are as our DFT code divides it among the atoms, and another division would give other shares.", "caution": "Some of these results are doubtful; see the notes after them.", "zero_of_the_shifts": "The blank only adds HfO₂ to HfO₂, which should shift nothing, yet its vacuum step lies 0.26 ± 0.05 V from that of the stack with no layer, for an unknown cause. So the zero of these shifts is unsure by about that much, and those from the blank were mostly more negative than the measured ones.", "threshold_shift_of_all_cells_V": {"mean": -0.629, "standard_error": 0.072, "cells": 127, "mean_from_the_stack_with_no_layer": -0.373}, "r2SCAN": {"vacuum_step_hafnia_less_silica_eV": -1.086, "slab_gap_eV": 3.588, "highest_filled_state_shares": {"O": 0.94, "Si": 0.0, "Hf": 0.02, "La": 0.03, "Sm": 0.01}, "lowest_empty_state_shares": {"O": 0.41, "Si": 0.0, "Hf": 0.57, "La": 0.02, "Sm": 0.0}, "threshold_shift_V": -0.485, "largest_force_left_eV_per_angstrom": 2.278, "dopants": {"La": {"effective_coordination_number": 5.2, "oxygen_bond_angstrom": 2.399, "share_of_its_oxygens_on_Si": 0.54, "share_of_its_oxygens_on_Hf": 0.5}, "Sm": {"effective_coordination_number": 6.08, "oxygen_bond_angstrom": 2.385, "share_of_its_oxygens_on_Si": 0.23, "share_of_its_oxygens_on_Hf": 0.77}}, "Si_O_Si_bridges": 42, "oxygens_on_one_Si": 12, "O_O_bonds": 0}, "structure_from_the_learned_potentials": {"cell_angstrom": [10.5, 10.5, 29.0], "elements": "O Si Si O O Si Si O O Si O O O O O O Si Si O O O O O Si O O O O O Si O O Si Si Si O O O O O Si O Si O O Si O Si O O O O O O Si Si Si O Si O Si O O O O O Si Si Si O O O O O O O Hf O O Hf Hf O Hf O Hf O O Hf O O O Hf O O Hf O Hf O O Hf O O O O Hf O O O Hf Hf O O O Hf O Hf O Hf O O O Hf O Hf O Hf O O O Hf O O Hf O O Hf O Hf O O O Hf O O O O O La O O O Sm La La O O La La O O O Sm La O", "tags": "01110110100100100000110011110000010110001101001101000110001101001101100012212112121121211212222111121122221221122221211121122112121112212211212211111111111111111111", "positions_angstrom": [[3.617, 1.126, 7.139], [1.973, 8.445, 14.013], [6.961, 1.735, 10.862], [8.046, 0.968, 9.955], [2.63, 7.328, 5.313], [7.185, 6.565, 11.425], [1.47, 1.416, 10.488], [6.095, 4.151, 5.55], [0.575, 9.114, 14.613], [1.507, 3.139, 5.935], [9.418, 0.23, 5.767], [1.937, 8.308, 9.743], [2.141, 4.634, 5.696], [0.182, 6.115, 5.758], [6.104, 2.793, 9.936], [10.441, 2.784, 5.603], [6.279, 2.517, 5.74], [1.749, 6.162, 6.089], [7.219, 9.412, 6.618], [8.988, 1.961, 7.689], [10.261, 9.11, 11.107], [7.826, 9.914, 14.338], [2.459, 2.173, 5.039], [8.832, 9.543, 6.719], [8.694, 6.784, 10.788], [4.564, 8.509, 10.871], [9.919, 4.313, 12.467], [1.822, 8.174, 12.404], [9.32, 8.074, 6.323], [2.61, 7.685, 8.408], [4.846, 8.746, 6.08], [6.202, 2.205, 7.339], [6.778, 5.261, 6.54], [0.91, 4.344, 11.681], [9.443, 6.507, 6.695], [0.184, 1.151, 9.571], [7.862, 2.625, 11.982], [1.699, 2.822, 7.53], [9.465, 6.393, 8.326], [7.808, 2.2, 5.288], [4.729, 0.489, 16.957], [5.966, 6.346, 10.382], [3.26, 8.761, 5.856], [8.726, 4.349, 10.108], [5.09, 1.649, 5.023], [9.194, 1.832, 6.065], [2.811, 1.677, 9.622], [1.342, 9.027, 11.077], [9.324, 9.931, 8.218], [0.537, 5.38, 10.404], [3.969, 6.852, 8.722], [2.619, 8.9, 7.334], [6.53, 4.688, 8.04], [3.224, 9.448, 14.26], [8.496, 4.098, 11.717], [3.077, 2.262, 8.166], [6.088, 8.315, 6.986], [6.265, 6.781, 6.495], [9.558, 5.752, 9.808], [1.124, 2.758, 11.304], [3.602, 1.123, 5.508], [6.106, 0.813, 11.843], [8.343, 5.433, 6.196], [1.749, 6.509, 7.696], [7.15, 4.196, 14.984], [2.096, 7.066, 14.854], [5.746, 3.326, 8.417], [9.261, 0.895, 8.889], [5.083, 7.556, 9.703], [5.972, 8.356, 8.618], [3.092, 10.142, 5.006], [4.138, 3.494, 8.267], [1.837, 2.613, 20.277], [0.341, 8.0, 21.971], [0.39, 9.751, 23.925], [8.778, 7.954, 16.925], [1.756, 9.75, 22.451], [3.832, 7.507, 18.994], [8.045, 10.279, 17.498], [7.004, 2.743, 22.469], [5.457, 8.243, 19.865], [5.593, 0.998, 21.981], [9.613, 3.387, 17.376], [6.74, 2.45, 20.219], [9.596, 4.494, 23.561], [6.499, 8.252, 18.175], [8.448, 9.747, 23.991], [10.136, 5.36, 20.01], [1.694, 5.9, 20.308], [8.116, 4.493, 22.182], [0.118, 2.261, 16.13], [7.004, 6.244, 22.469], [3.191, 9.748, 23.985], [8.45, 6.247, 23.991], [1.755, 2.749, 22.448], [6.981, 9.697, 20.269], [2.549, 9.104, 18.803], [2.228, 4.763, 12.454], [6.512, 6.361, 20.301], [7.008, 9.745, 22.464], [0.606, 4.382, 18.554], [1.575, 0.431, 18.175], [5.634, 2.743, 23.941], [5.589, 4.492, 21.983], [1.754, 6.25, 22.45], [2.87, 8.0, 22.167], [9.643, 2.181, 19.073], [8.119, 7.995, 22.177], [9.594, 7.996, 23.561], [6.483, 4.567, 19.447], [1.536, 9.724, 20.405], [5.59, 7.989, 21.982], [8.449, 2.743, 23.994], [9.597, 0.996, 23.56], [5.635, 6.241, 23.942], [0.56, 0.937, 19.833], [0.339, 4.498, 21.969], [4.84, 1.456, 20.082], [3.738, 1.711, 16.56], [6.234, 7.428, 15.53], [0.392, 2.749, 23.926], [2.544, 4.371, 19.314], [5.614, 1.038, 18.265], [4.338, 4.497, 23.563], [5.634, 9.745, 23.932], [8.441, 8.632, 18.898], [9.393, 5.235, 16.612], [2.873, 0.997, 22.165], [9.395, 10.269, 19.616], [4.338, 7.996, 23.563], [4.218, 10.011, 19.929], [5.808, 0.131, 15.8], [7.888, 1.182, 18.866], [2.869, 4.502, 22.167], [0.39, 6.247, 23.927], [7.249, 9.084, 16.064], [0.344, 1.003, 21.969], [4.339, 0.996, 23.561], [3.235, 4.889, 17.542], [8.454, 4.488, 19.297], [8.121, 0.996, 22.174], [7.649, 5.88, 15.781], [3.192, 2.748, 23.977], [3.192, 6.25, 23.982], [3.808, 9.68, 17.197], [7.803, 2.454, 17.243], [8.934, 6.824, 14.527], [3.899, 7.034, 16.529], [6.227, 5.078, 17.557], [7.292, 5.117, 12.205], [1.883, 0.084, 11.332], [0.15, 7.074, 16.087], [5.172, 9.449, 12.794], [4.462, 4.479, 13.052], [9.524, 7.112, 19.54], [6.906, 7.807, 12.387], [9.179, 8.539, 12.99], [1.62, 0.606, 15.951], [4.426, 3.4, 19.524], [4.345, 5.282, 15.018], [1.566, 8.044, 17.448], [4.804, 3.729, 16.394], [7.18, 1.94, 14.562], [5.086, 2.683, 14.247]]}, "structure_after_r2SCAN": {"cell_angstrom": [10.5, 10.5, 29.0], "elements": "O Si Si O O Si Si O O Si O O O O O O Si Si O O O O O Si O O O O O Si O O Si Si Si O O O O O Si O Si O O Si O Si O O O O O O Si Si Si O Si O Si O O O O O Si Si Si O O O O O O O Hf O O Hf Hf O Hf O Hf O O Hf O O O Hf O O Hf O Hf O O Hf O O O O Hf O O O Hf Hf O O O Hf O Hf O Hf O O O Hf O Hf O Hf O O O Hf O O Hf O O Hf O Hf O O O Hf O O O O O La O O O Sm La La O O La La O O O Sm La O", "tags": "01110110100100100000110011110000010110001101001101000110001101001101100012212112121121211212222111121122221221122221211121122112121112212211212211111111111111111111", "positions_angstrom": [[3.617, 1.126, 7.139], [1.751, 8.443, 13.855], [6.966, 1.76, 10.856], [8.042, 0.987, 9.948], [2.63, 7.328, 5.313], [7.247, 6.617, 11.333], [1.456, 1.448, 10.476], [6.095, 4.151, 5.55], [0.66, 9.601, 14.306], [1.507, 3.139, 5.935], [9.418, 0.23, 5.767], [1.859, 8.319, 9.687], [2.141, 4.634, 5.696], [0.182, 6.115, 5.758], [6.096, 2.823, 9.944], [10.441, 2.784, 5.603], [6.279, 2.517, 5.74], [1.749, 6.162, 6.089], [7.219, 9.412, 6.618], [8.988, 1.961, 7.689], [10.084, 9.298, 10.842], [7.852, 10.189, 14.114], [2.459, 2.173, 5.039], [8.832, 9.543, 6.719], [8.77, 6.798, 10.748], [4.524, 8.44, 10.906], [9.957, 4.378, 12.455], [1.369, 8.162, 12.278], [9.32, 8.074, 6.323], [2.61, 7.685, 8.408], [4.846, 8.746, 6.08], [6.202, 2.205, 7.339], [6.778, 5.261, 6.54], [0.936, 4.367, 11.654], [9.443, 6.507, 6.695], [0.187, 1.258, 9.521], [7.886, 2.679, 11.938], [1.699, 2.822, 7.53], [9.465, 6.393, 8.326], [7.808, 2.2, 5.288], [4.236, 0.668, 16.337], [5.999, 6.338, 10.334], [3.26, 8.761, 5.856], [8.742, 4.357, 10.104], [5.09, 1.649, 5.023], [9.194, 1.832, 6.065], [2.817, 1.713, 9.638], [1.156, 9.089, 10.937], [9.324, 9.931, 8.218], [0.583, 5.339, 10.334], [3.969, 6.852, 8.722], [2.619, 8.9, 7.334], [6.53, 4.688, 8.04], [3.308, 8.822, 14.032], [8.529, 4.149, 11.718], [3.077, 2.262, 8.166], [6.088, 8.315, 6.986], [6.265, 6.781, 6.495], [9.597, 5.733, 9.783], [1.137, 2.75, 11.374], [3.602, 1.123, 5.508], [6.118, 0.868, 11.853], [8.343, 5.433, 6.196], [1.749, 6.509, 7.696], [7.375, 4.166, 14.844], [1.464, 7.08, 14.694], [5.746, 3.326, 8.417], [9.262, 0.895, 8.893], [5.08, 7.562, 9.712], [5.972, 8.356, 8.618], [3.092, 10.142, 5.006], [4.138, 3.494, 8.267], [1.56, 2.964, 19.731], [-0.022, 8.382, 21.508], [0.026, 10.134, 23.463], [9.044, 9.028, 16.737], [1.392, 10.132, 21.988], [3.68, 7.785, 18.574], [7.395, 10.871, 17.227], [6.641, 3.125, 22.007], [5.265, 8.557, 19.397], [5.23, 1.38, 21.518], [8.767, 3.806, 16.966], [6.233, 2.797, 19.851], [9.233, 4.876, 23.099], [6.525, 8.458, 17.807], [8.085, 10.13, 23.529], [9.811, 5.609, 19.536], [1.365, 6.162, 19.796], [7.752, 4.875, 21.72], [-1.019, 2.556, 15.54], [6.641, 6.626, 22.006], [2.828, 10.13, 23.523], [8.087, 6.629, 23.528], [1.392, 3.131, 21.986], [6.628, 10.199, 19.816], [2.301, 9.37, 18.397], [2.269, 4.83, 12.378], [6.226, 6.703, 19.895], [6.644, 10.127, 22.002], [0.14, 4.786, 17.895], [1.197, 0.682, 17.664], [5.271, 3.125, 23.479], [5.225, 4.875, 21.52], [1.391, 6.632, 21.988], [2.507, 8.382, 21.704], [9.296, 2.491, 18.522], [7.756, 8.377, 21.715], [9.231, 8.378, 23.098], [6.085, 4.888, 19.042], [1.244, 10.127, 19.949], [5.227, 8.371, 21.52], [8.086, 3.125, 23.532], [9.233, 1.379, 23.097], [5.272, 6.624, 23.479], [0.275, 1.305, 19.318], [-0.024, 4.881, 21.507], [4.328, 1.795, 19.621], [3.175, 1.748, 15.714], [5.854, 8.015, 15.175], [0.028, 3.131, 23.464], [2.165, 4.712, 18.683], [4.779, 1.527, 17.683], [3.974, 4.879, 23.101], [5.27, 10.128, 23.47], [8.324, 9.012, 18.604], [8.389, 5.786, 16.694], [2.509, 1.38, 21.702], [9.096, 10.671, 19.361], [3.974, 8.378, 23.101], [3.932, 10.315, 19.537], [5.503, 0.309, 15.351], [7.513, 1.506, 18.765], [2.505, 4.884, 21.705], [0.027, 6.629, 23.465], [7.15, 9.407, 15.816], [-0.02, 1.385, 21.507], [3.976, 1.378, 23.099], [2.835, 5.034, 16.863], [8.075, 4.731, 19.052], [7.758, 1.378, 21.712], [6.884, 6.107, 15.331], [2.829, 3.131, 23.515], [2.828, 6.632, 23.52], [3.53, 9.792, 16.783], [6.94, 3.024, 17.311], [8.409, 7.297, 14.617], [3.63, 7.254, 16.073], [5.722, 5.584, 17.236], [7.34, 5.2, 12.181], [1.804, 0.084, 11.28], [-0.293, 7.089, 16.232], [5.227, 9.405, 12.887], [4.551, 4.564, 12.691], [9.303, 7.368, 18.998], [6.964, 7.892, 12.232], [9.176, 8.72, 12.856], [0.852, 1.158, 15.486], [4.057, 3.847, 18.988], [5.029, 5.574, 14.696], [1.38, 8.074, 17.309], [4.643, 3.735, 16.196], [7.178, 2.026, 14.354], [5.016, 2.95, 13.988]]}, "notes_on_the_results": {"known_limit": "Where our DFT code holds a lanthanide's 4f shell in the core, it uses pslibrary's PAW files with an added f projector. That projector was set by agreement with VASP, so a repeat in VASP isn't wholly independent. "}, "run_times": ["melt and quench of 2 cells with the learned potential PET-MAD, 64 runs (164 atoms): 2,258 to 6,462 s each on 4 vCPUs (AMD EPYC, Intel Xeon).", "r²SCAN relaxation in our DFT code, 128 runs (164 atoms): 135 to 974 s each on 16 vCPUs (AMD EPYC, Intel Xeon).", "HSE06 single point in our DFT code, 4 runs (164 atoms): 419 to 680 s each on 16 vCPUs (AMD EPYC, Intel Xeon)."]}